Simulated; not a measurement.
{"formula": "Rh3CuZn2", "space_group": "Cmmm", "property": "plasma frequency and Fermi velocity", "method": {"name": "r²SCAN", "program": "The DFT code and BoltzTraP2 26.3.1", "known_error": "In our tests on 28 metals, its plasma frequencies missed the measured ones by 13% in the median and were mostly too high, most of all in the magnets Fe and FeSn, at 1.7 and 2.6 times the measured."}, "notes": ["BoltzTraP2 interpolated the bands from 10958 irreducible k-points. The sums over the Fermi surface are at 300 K, without spin–orbit coupling. The plasma frequency is Drude's, unscreened. All electrons are taken to have one mean free path λ, which isn't calculated. Correlations that make electrons heavier are left out.", "These are the figures of the magnetic order that is given, and can change much with that order."], "caution": "The crystal's structure or ground state is in some doubt; see the notes after the results.", "structure": {"cell": {"a": 4.209, "b": 12.631, "c": 5.925}, "sites": [["Rh", "4k", 0, 0, 0.2495], ["Rh", "8n", 0, 0.3325, 0.2472], ["Cu", "4i", 0, 0.1666, 0], ["Zn", "2b", 0.5, 0, 0], ["Zn", "2c", 0.5, 0, 0.5], ["Zn", "4j", 0, 0.1666, 0.5]], "relaxed_in": "r²SCAN", "starting_structure": "a calculated one from the Alexandria database"}, "values": {"plasma_frequency_eV": 5.05, "rms_fermi_velocity_1e5_m_per_s": 3.5, "resistivity_times_mean_free_path_1e-16_ohm_m2": 8.42, "lowest_plasma_frequency_eV": 4.76, "highest_plasma_frequency_eV": 5.3, "resistivity_times_mean_free_path_along_best_axis_1e-16_ohm_m2": 7.59, "resistivity_times_mean_free_path_along_worst_axis_1e-16_ohm_m2": 9.65, "spin_polarisation_of_current_percent": 29}, "ground_state": {"method": "r²SCAN", "program": "dft", "energy_above_hull_meV_per_atom": 62, "magnetic_order": "ferromagnetic", "kind_of_order_is_decided_in_this_method": false}, "notes_on_the_results": {"notes": ["The plasma frequency is 5.30 eV along a, 5.09 along c and 4.76 along b, with a root mean square of 5.05.", "The resistivity times λ is 7.59 × 10⁻¹⁶ Ω m² along a, 8.27 along c and 9.65 along b, with a harmonic mean of 8.42.", "The mean plasma frequency is 4.05 eV for the majority spin and 3.02 eV for the minority spin, which add in squares. In these sums the two spins have 0.33 and 0.72 states per eV and atom, with root-mean-square velocities of 5.00 and 2.52 × 10⁵ m/s. With one relaxation time, the current's spin polarisation is 29%, in favour of the majority spin.", "The remaining notes are on the crystal's structure and ground state.", "The magnetic order is undecided, since the lowest states are too close to rank with confidence. DFT often gives a metal weak moments that the real one lacks, so this one's may not be real."]}, "run_times": {"this_property": ["r²SCAN single point with band energies, 45 runs (12 atoms, 540 k-points, spin-polarised): from 19 s (bands at 383 k-points) to 1.9 min (bands at 477 k-points) on 16 vCPUs, summing to 47 min.", "BoltzTraP2, band interpolation and Boltzmann transport, 4 runs (12 atoms, 23 bands): from 11 s (99 irreducible k-points) to 24 s (1,530 irreducible k-points) on 4 vCPUs (AMD EPYC), summing to 62 s.", "BoltzTraP2, band interpolation and Boltzmann transport, 2 runs (12 atoms, 23 bands): 75 s (4,048 irreducible k-points) and 7.8 min (10,958 irreducible k-points) on 32 vCPUs (AMD EPYC).", "Together these used 17 vCPU-hours."]}}